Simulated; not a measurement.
{"formula": "YO(NO3)", "space_group": "Pcca", "property": "relaxed structure and formation energy", "method": {"name": "r²SCAN+rVV10", "program": "dft", "known_error": "On layered crystals in our tests, it missed measured formation enthalpies by 0.08 eV per atom and volumes by 1.9% on average. Its competing phases and elements may have used any of our builds. Put on one zero, their energies agreed within 0.13 meV per atom in nine of ten, but about one magnetic run in fifty ended in another state."}, "notes": ["The hull is built from a list of measured and predicted phases of these elements, in the same method. Most of those were relaxed by a learned potential and then loosely by DFT, which in a few left the potential's cell as it was.", "In our tests the cohesive energies of 22 transition metals missed by 0.4 eV per atom on average, and a compound carries its elements' errors in proportion.", "A label such as O1 counts that element's sites, in the structure's order.", "The formation energy is relative to hcp Y (ferromagnetic in r²SCAN+rVV10, unlike the real metal; the moments lower that metal by about 40 meV per Y atom), N₂ molecules and O₂ molecules.", "The relaxed crystal is itself among the listed phases, one from the Materials Project.", "The gap in r²SCAN+rVV10 is typically 20 to 30% too narrow, by our tests."], "caution": "Some of these results are doubtful; see the notes after them.", "structure": {"cell": {"a": 5.449, "b": 9.186, "c": 5.45}, "sites": [["Y", "4c", 0, 0.1228, 0.25], ["N", "4c", 0, 0.6435, 0.25], ["O", "4c", 0, 0.5136, 0.25], ["O", "4d", 0.25, 0, 0.0105], ["O", "8f", 0.1404, 0.2823, 0.8926]], "relaxed_in": "r²SCAN+rVV10", "before_relaxation": {"source": "a calculated one from the Alexandria database", "space_group": "Pcca", "cell": {"a": 5.479, "b": 10.71, "c": 5.505}, "sites": [["Y", "4c", 0, 0.107, 0.25], ["N", "4c", 0, 0.6875, 0.25], ["O", "4c", 0, 0.5748, 0.25], ["O", "4d", 0.25, 0, 0.0094], ["O", "8f", 0.1433, 0.2475, 0.8911]]}}, "values": {"formation_energy_eV_per_atom": -1.897, "energy_above_hull_meV_per_atom": 0, "cohesive_energy_eV_per_atom": 5.32, "band_gap_eV": 3.3, "gap_is_direct": false, "least_direct_gap_eV": 3.34, "density_g_per_cm3": 4.06, "volume_Å3_per_atom": 11.37, "magnetic_order": "none", "dimensions_of_bonding": 2, "is_polar": false, "nearest_neighbours_Å": {"N–O": 1.19, "Y–O": 2.2}, "neighbours": {"Y": "8 O (4 at 2.20 to 2.27 and 4 at 2.55 to 2.57 Å)", "N": "3 O (1 at 1.19 and 2 at 1.29 Å)", "O1": "1 N at 1.19 Å", "O2": "4 Y (2 at 2.20 and 2 at 2.27 Å)", "O3": "1 N at 1.29 Å and 2 Y at 2.55 and 2.57 Å"}, "shortest_distances_of_other_pairs_Å": {"Y–Y": 3.54}, "lowest_mixture_of_other_formulas": [{"formula": "Y(NO3)3", "space_group": "P2_1/c", "share_of_atoms": 0.722, "formation_energy_eV_per_atom": -1.084, "structure_is_from": "the Materials Project"}, {"formula": "Y2O3", "space_group": "Ia-3", "share_of_atoms": 0.278, "formation_energy_eV_per_atom": -3.922, "structure_is_from": "the Materials Project"}], "energy_above_that_mixture_meV_per_atom": -24}, "notes_on_the_results": {"notes": ["DFT reaches this structure both by itself and after a learned potential has taken the relaxation's first steps. No distortion of lower symmetry was looked for, except any that an order of spins or orbitals brings, so the crystal may be unstable against one.", "The crystal's relaxation moved far from the starting structure.", "Through its 8 O, Y shares edges with 8 Y, and corners with 4 N. Through its 3 O, N shares corners with 4 Y.", "The strongest bonds, judged by their lengths, form layers, and the shortest contact between those is O–O at 2.74 Å.", "Only estimates put some other structures of this formula higher, so one may still be lower. They rest partly on a stored DFT result in the DFT code's r²SCAN, shifted by a fit to the scale of the DFT code's r²SCAN+rVV10, and partly on a structure that a learned potential relaxed, and DFT didn't. Of those with another symmetry than this one, the nearest is in space group Aem2, and is estimated to lie about 30 meV per atom higher.", "No moments survive from a start with parallel spins.", "The band gap is indirect, from the zone-boundary point k = (0.5, 0, 0) to a point near k = (0.21, 0, 0). The least direct gap lies at a point near k = (0.32, 0, 0). Here k is in the reciprocal axes of the conventional cell."]}, "run_times": {"relaxation_and_ground_state": ["The learned potential PET-MAD, first guess at the structure, which DFT may not use (24 atoms): 9 s on 4 vCPUs (AMD EPYC).", "r²SCAN+rVV10 single point (24 atoms, 36 k-points, spin-polarised): 18 s on 4 vCPUs (AMD EPYC).", "r²SCAN+rVV10 single point (24 atoms, 36 k-points, spin-polarised): 8 s on 16 vCPUs (AMD EPYC).", "r²SCAN+rVV10 relaxation, 4 runs (24 atoms): from 6 s (24 k-points, 3 steps) to 14 s (36 k-points, 10 steps) on 16 vCPUs (AMD EPYC), summing to 42 s.", "r²SCAN+rVV10 single point with band energies, 2 runs (24 atoms, 36 k-points): 7 s (bands at 27 k-points) and 8 s (bands at 72 k-points) on 16 vCPUs (AMD EPYC).", "r²SCAN+rVV10 single point with band energies (24 atoms, 36 k-points, bands at 14 k-points): 12 s on 4 vCPUs (AMD EPYC).", "Together these used 20 vCPU-minutes."]}}